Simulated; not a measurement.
{"formula": "NaBaCe2(CO3)4F", "space_group": "P6_3/mmc", "property": "electric field gradients and quadrupole couplings", "method": {"name": "r²SCAN+U (U = 1 eV on Ce)", "program": "dft", "known_error": "In our tests on 74 crystals, none a known magnet or with a U, 83 quadrupole couplings lay typically 10% from the measured ones, but small ones can be far off, and in four salts with nearly degenerate d orbitals Fe's Mössbauer splittings were mostly 1.6 to 3 times too large."}, "notes": ["The gradients are for atoms at rest. Vzz is the tensor's principal value of largest size. A coupling is the size of eQVzz/h, for the isotope's tabulated quadrupole moment Q (Stone, IAEA, INDC(NDS)-0833, 2021). A site's number counts its element's sites in the structure's order.", "Spin–orbit coupling is left out, which can move the gradients at and beside Ce. In our tests it moved some heavy elements' by next to nothing, and Bi's in Bi₂Se₃ by over half.", "The gradients are those of the magnetic state, whose order, uneven filling of the orbitals or slight distortion can give a site a gradient or an asymmetry that the structure's symmetry forbids. Where it makes a site's atoms differ, the largest is given. An NQR line leaves out the hyperfine field of that order, which would split it.", "The remaining notes are on the crystal's structure and ground state.", "In our tests on UO₂, CeO₂ and CeF₃, the gap in r²SCAN+U was about 1 to 3 eV too narrow (against the measured gaps in Chen and Kaltsoyannis, J. Phys. Chem. C 126, 11426, 2022; Lukens et al., Chemical Science, 2023; and Itoh et al., Journal of Luminescence, 2009).", "r²SCAN+U can choose the wrong magnetic order, or give one to a crystal that really has none."], "caution": "Some of these results are doubtful; see the notes after them.", "values": {"sites": {"Na": {"Vzz_1e21_V_per_m2": -0.84, "asymmetry": 0.0, "Vzz_axis": "along c", "isotope": "23Na", "quadrupole_coupling_size_MHz": 2.12, "highest_NQR_line_MHz": 1.06}, "Ba": {"Vzz_1e21_V_per_m2": 8.44, "asymmetry": 0.0, "isotope": "137Ba", "quadrupole_coupling_size_MHz": 48.2, "highest_NQR_line_MHz": 24.1}, "Ce": {"Vzz_1e21_V_per_m2": null}, "C1": {"Vzz_1e21_V_per_m2": 3.04, "asymmetry": 0.0}, "C2": {"Vzz_1e21_V_per_m2": 3.12, "asymmetry": 0.0}, "O1": {"Vzz_1e21_V_per_m2": 10.6, "asymmetry": 0.72, "isotope": "17O", "quadrupole_coupling_size_MHz": 6.56, "highest_NQR_line_MHz": 1.82}, "O2": {"Vzz_1e21_V_per_m2": 11.6, "asymmetry": 0.97, "isotope": "17O", "quadrupole_coupling_size_MHz": 7.17, "highest_NQR_line_MHz": 1.91}, "F": {"Vzz_1e21_V_per_m2": 3.55, "asymmetry": 0.0}}}, "structure": {"cell": {"a": 5.099, "c": 22.933}, "sites": [["Na", "2c", "1/3", "2/3", 0.25], ["Ba", "2a", 0, 0, 0], ["Ce", "4f", "1/3", "2/3", 0.6465], ["C", "4e", 0, 0, 0.1775], ["C", "4f", "1/3", "2/3", 0.0665], ["O", "12k", 0.1452, 0.2904, 0.1763], ["O", "12k", 0.4788, 0.9576, 0.0652], ["F", "2d", "1/3", "2/3", 0.75]], "relaxed_in": "r²SCAN+U (U = 1 eV on Ce)", "starting_structure": "a calculated one from the Materials Project"}, "ground_state": {"method": "r²SCAN+U", "program": "dft", "energy_above_hull_meV_per_atom": 0, "magnetic_order": "ferromagnetic", "kind_of_order_is_decided_in_this_method": false}, "notes_on_the_results": {"notes": ["In 10²¹ V/m², Vzz comes out as −5.64 (asymmetry 0.00) at Ce. That isn't given as a value, since the f shell may be partly filled, and this calculation can't be relied on for which of its orbitals are filled.", "Where the asymmetry is near 1, Vzz's sign and axis say little.", "The remaining notes are on the crystal's structure and ground state.", "The magnetic order is undecided, since the lowest states are too close to rank with confidence.", "The electrons with a U may settle in several states, and this is the lowest that a search found in this cell."]}, "run_times": {"this_property": ["r²SCAN+U single point with electric field gradients (42 atoms, 128 k-points, spin-polarised): 64 s on 16 vCPUs (AMD EPYC)."]}}